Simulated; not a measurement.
{"formula": "Nb3Zn3C", "space_group": "Fd-3m", "property": "orbital make-up of the electronic states", "method": {"name": "r²SCAN, with Löwdin's projections of the states", "program": "our DFT code", "known_error": "In our tests on 61 crystals, our DFT code and VASP agreed within 0.05 eV on a centre and 1 point on a share nine times in ten, but another choice of orbitals often changes a share by 10 to 60% of itself, and typically moves a centre by 0.1 eV, or by 0.3 for an early metal's d and 0.7 for a metal's p."}, "notes": ["Our DFT code projects the states on free atoms' orbitals, made orthogonal by Löwdin's method, and our own script averages over energy, so counts and shares are approximate.", "A shell's centre is the mean energy of the middle 80% of its filled states, over all its element's atoms, and its marks are the means around their 10% and 90% points. Its count includes its share of the bonds, so a formally empty shell has one too.", "In our tests against measurement (in arXiv:1505.05245 and arXiv:2007.11150), r²SCAN put the d states of Zn and Cd 1.6 to 3.2 eV too high.", "Energies are from the Fermi level, and states are counted down to −17 eV. A shell may have gaps between its marks, so its centre is a mean and needn't be a level. Weight in a distant band can pull a mark far out, and the centre too.", "Densities of states are of both spins, and are converged to about 5%, except beside narrow peaks and in dips. Those at the Fermi level are averaged over about 0.1 eV, so beside a steep edge they take in its tail.", "The rest of the states lies in shells that aren't named, such as most elements' outer s, or in no orbital, as between the atoms. Most metals' empty p shells aren't projected on, so their neighbours' counts and shares take in part of that weight."], "structure": {"origin_choice": 2, "cell": {"a": 11.72}, "sites": [["Nb", "48f", 0.4445, 0.125, 0.125], ["Zn", "16c", 0, 0, 0], ["Zn", "32e", 0.2067, 0.2067, 0.2067], ["C", "16d", 0.5, 0.5, 0.5]], "relaxed_in": "r²SCAN", "starting_structure": "a calculated one from the Alexandria database"}, "values": {"filled_shells": {"Nb 4d": {"electrons_per_atom": 4.4, "centre_eV": -2.47, "lower_mark_eV": -6.4, "upper_mark_eV": -0.6}, "Zn 3d": {"electrons_per_atom": 9.9, "centre_eV": -7.43, "lower_mark_eV": -8.0, "upper_mark_eV": -6.9}, "C 2p": {"electrons_per_atom": 3.2, "centre_eV": -4.22, "lower_mark_eV": -5.8, "upper_mark_eV": -2.6}}, "states_at_the_fermi_level_per_eV_per_atom": 0.33, "mean_states_per_eV_per_atom_in_ranges_from_the_fermi_level": {"−1.5 to 0 eV": 0.56, "−0.3 to 0 eV": 0.32, "0 to 0.3 eV": 0.41, "0 to 1.5 eV": 0.39}, "shares_at_the_fermi_level_percent": {"Nb 4d": 77, "C 2p": 4, "Zn 3d": 1, "the rest": 18}, "states_at_the_fermi_level_per_eV_per_atom_of_its_element": {"Nb 4d": 0.6, "Zn 3d": 0.01, "C 2p": 0.082}}, "ground_state": {"method": "r²SCAN", "program": "our DFT code", "energy_above_hull_meV_per_atom": 0, "magnetic_order": "none"}, "notes_on_the_results": {"notes": ["Within 1.5 eV of the Fermi level the density of states, per eV and atom and averaged over about 0.1 eV, is highest (0.80) at −0.65 eV. It stays above half of that from −2.48 to −0.28 eV, which reaches beyond those 1.5 eV. Within 1.5 eV of the Fermi level it is lowest (0.25) at +1.15 eV."]}, "run_times": {"this_property": ["Our DFT code, r²SCAN single point with density of states (28 atoms, 6×6×6 k-mesh, 10×10×10 k-mesh for the density of states): 64 s on 16 vCPUs (Intel Xeon)."]}}